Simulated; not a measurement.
{"formula": "CdIn2SiAs4", "space_group": "I-42m", "property": "refractive index and optical absorption", "method": {"name": "r²SCAN+rVV10 by independent particles, moved to HSE06's gap, without excitons, local fields, phonons or spin–orbit coupling", "program": "dft", "known_error": "In our tests on 54 crystals with direct gaps over 1.2 eV, it missed the refractive index measured below the gap by 3% on average, while Abbe numbers were about a quarter too high, and absorption near the edge was often only half the measured."}, "caution": "Some of these results are doubtful; see the notes after them.", "values": {"refractive_index_at_long_wavelengths": 3.33, "electronic_permittivity": 11.1, "refractive_index_at_589_nm": 3.99, "refractive_index_at_589_nm_by_polarisation": {"across c": 3.96, "along c": 4.05}, "birefringence_at_long_wavelengths": 0.001, "birefringence_at_589_nm": 0.092, "abbe_number": null, "onset_of_direct_absorption_at_1_per_μm_eV": 1.09, "onset_above_band_gap_eV": 0.11, "onset_of_direct_absorption_at_10_per_μm_eV": 2.24, "direct_absorption_at_589_nm_per_μm": 7.5, "efficiency_of_an_ideal_solar_cell_0.5_μm_thick_by_direct_absorption_percent": 27.8}, "structure": {"cell": {"a": 5.989, "c": 11.532}, "sites": [["Cd", "2a", 0, 0, 0], ["In", "4d", 0, 0.5, 0.25], ["Si", "2b", 0, 0, 0.5], ["As", "8i", 0.2292, 0.2292, 0.3838]], "relaxed_in": "r²SCAN+rVV10", "starting_structure": "a calculated one from the Alexandria database"}, "ground_state": {"method": "r²SCAN+rVV10", "program": "dft", "energy_above_hull_meV_per_atom": 4, "magnetic_order": "none"}, "notes_on_the_results": {"notes": ["Every transition is moved up by 0.32 eV, which makes the least direct gap 0.98 eV, as in HSE06. That is also its band gap.", "The transition across r²SCAN+rVV10's least direct gap, at Γ, is allowed: its Kane energy 2|p|²/m is 4.6 eV, as a mean over polarisations (0.00 across c and 14 along c). Another strong transition lies only 0.08 eV higher, and isn't counted.", "The polarisations' onsets lie close together: their spread, from where one reaches 1 per μm to where all do, is 0.05 eV.", "Up to 8 eV, the mean ε₂, smoothed, has peaks of 13 at 2.7 eV and 17 at 4.5 eV.", "Light of 589 nm lies above the direct gap, so the index there is the real part of a complex one, which we haven't tested and which can change fast with the wavelength. The mean index rises by 0.7133 from 656 to 486 nm, for an Abbe number of 4.2, which doesn't count, since the crystal absorbs at or near those wavelengths.", "Sunlight (AM1.5G) offers 49.2 mA/cm² above the band gap of 0.98 eV, of which a film 500 nm thick on a mirror, with no reflection at its front, absorbs 43.8. With only the radiative loss of a perfect absorber with that gap, a film's efficiency would be 27.8%.", "Spin–orbit coupling, which is left out, narrows the band gap by 0.08 eV, and may move the onsets by as much.", "The onsets share the error of HSE06's gap. In our tests on 27 semiconductors to which it gave under 1 eV, HSE06 missed the measured gap by 0.2 eV on average.", "The remaining notes are on the crystal's structure and ground state.", "At its size, the gap in r²SCAN+rVV10 is typically 20 to 40% too narrow, by our tests, and can be under half the real one."]}, "run_times": {"this_property": ["HSE06 single point with band energies (8 atoms, 75 k-points, bands at 1 k-point): 35 s on 16 vCPUs (AMD EPYC).", "r²SCAN+rVV10 single point with independent-particle optics, 2 runs (8 atoms, 147 k-points): 15 s (1 k-point for the optics, 13 empty bands) and 79 s (38 empty bands) on 4 vCPUs (AMD EPYC).", "Together these used 16 vCPU-minutes."]}}